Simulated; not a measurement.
{"formula": "BaZn2In9", "space_group": "P6/mmm", "property": "orbital make-up of the electronic states", "method": {"name": "r²SCAN, with Löwdin's projections of the states", "program": "our DFT code", "known_error": "In our tests on 61 crystals, our DFT code and VASP agreed within 0.05 eV on a centre and 1 point on a share nine times in ten, but another choice of orbitals often changes a share by 10 to 60% of itself, and typically moves a centre by 0.1 eV, or by 0.3 for an early metal's d and 0.7 for a metal's p."}, "notes": ["Our DFT code projects the states on free atoms' orbitals, made orthogonal by Löwdin's method, and our own script averages over energy, so counts and shares are approximate.", "A shell's centre is the mean energy of the middle 80% of its filled states, over all its element's atoms, and its marks are the means around their 10% and 90% points. Its count includes its share of the bonds, so a formally empty shell has one too.", "In our tests against measurement (in arXiv:1505.05245 and arXiv:2007.11150), r²SCAN put the d states of Zn and Cd 1.6 to 3.2 eV too high.", "Energies are from the Fermi level, and states are counted down to −17 eV. A shell may have gaps between its marks, so its centre is a mean and needn't be a level. Weight in a distant band can pull a mark far out, and the centre too.", "Densities of states are of both spins, and are converged to about 5%, except beside narrow peaks and in dips. Those at the Fermi level are averaged over about 0.1 eV, so beside a steep edge they take in its tail.", "The rest of the states lies in shells that aren't named, such as most elements' outer s, or in no orbital, as between the atoms. Most metals' empty p shells aren't projected on, so their neighbours' counts and shares take in part of that weight.", "The empty d shell of Ba is projected on for the shares, and not for the counts.", "The d shell of Ba is wide enough to take in part of the neighbours' states, so its weight at the Fermi level can be too high.", "These states are calculated without spin–orbit coupling, which would split Ba 5p and In 5p."], "structure": {"cell": {"a": 9.205, "c": 4.39}, "sites": [["Ba", "1a", 0, 0, 0], ["Zn", "2c", "1/3", "2/3", 0], ["In", "3f", 0.5, 0, 0], ["In", "6m", 0.2019, 0.4038, 0.5]], "relaxed_in": "r²SCAN", "starting_structure": "a calculated one from the Alexandria database"}, "values": {"filled_shells": {"Ba 5p": {"electrons_per_atom": 6.0, "centre_eV": -14.71, "lower_mark_eV": -14.9, "upper_mark_eV": -14.6}, "Zn 3d": {"electrons_per_atom": 9.9, "centre_eV": -8.01, "lower_mark_eV": -8.1, "upper_mark_eV": -7.9}, "In 5s": {"electrons_per_atom": 1.3, "centre_eV": -4.95, "lower_mark_eV": -8.6, "upper_mark_eV": -1.0}, "In 5p": {"electrons_per_atom": 2.1, "centre_eV": -3.35, "lower_mark_eV": -7.8, "upper_mark_eV": -0.5}}, "states_at_the_fermi_level_per_eV_per_atom": 0.44, "mean_states_per_eV_per_atom_in_ranges_from_the_fermi_level": {"−1.5 to 0 eV": 0.39, "−0.3 to 0 eV": 0.43, "0 to 0.3 eV": 0.43, "0 to 1.5 eV": 0.49}, "shares_at_the_fermi_level_percent": {"In 5p": 58, "In 5s": 21, "Ba 5d": 11, "Zn 3d": 1, "the rest": 9}, "states_at_the_fermi_level_per_eV_per_atom_of_its_element": {"Ba 5d": 0.58, "Zn 3d": 0.015, "In 5s": 0.12, "In 5p": 0.34}}, "ground_state": {"method": "r²SCAN", "program": "our DFT code", "energy_above_hull_meV_per_atom": 115, "magnetic_order": "none"}, "notes_on_the_results": {"notes": ["Within 1.5 eV of the Fermi level the density of states, per eV and atom and averaged over about 0.1 eV, is highest (0.60) at +1.25 eV. Within 1.5 eV of the Fermi level it is lowest (0.31) at −1.10 eV."]}, "run_times": {"this_property": ["Our DFT code, r²SCAN single point with density of states, 2 runs (12 atoms, 200 k-points, 1,215-point k-mesh for the density of states): 15 to 37 s each on 16 vCPUs.", "Of these, the runs added for the analysis of the shells (methods run: r²SCAN) used 4.0 vCPU-minutes.", "Of these, the runs added for the analysis of the Fermi level (methods run: r²SCAN) used 9.9 vCPU-minutes.", "A calculation may also rest on runs that weren't added for it."]}}